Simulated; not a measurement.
{"formula": "C10H6Cl3NO2S", "space_group": "P-1", "property": "refractive index and optical absorption", "method": {"name": "r²SCAN+rVV10 by independent particles, moved to HSE06's gap, without excitons, local fields, phonons or spin–orbit coupling", "program": "dft", "known_error": "In our tests on three crystals of molecules or rare-gas atoms the refractive index was 6 to 9% too high, partly because their relaxed cells are denser than the measured ones."}, "notes": ["Local fields, which are strong in a molecule or a molecular ion, would lower the index most along its bonds, and can halve the birefringence, though they hardly changed a carbonate's.", "The onsets rest on HSE06's gap, which is too narrow in such crystals, and leave out excitons, which lower a real edge and so take back much of that error, or reverse it. In our two tests, that gap lay 0.3 and 0.4 eV above the measured edge of absorption.", "Coordinates of k are in the reciprocal axes of the conventional cell."], "caution": "Some of these results are doubtful; see the notes after them.", "values": {"refractive_index_at_long_wavelengths": 2.05, "electronic_permittivity": 4.22, "refractive_index_at_589_nm": 2.56, "refractive_index_at_589_nm_by_polarisation": {"at 33° from b": 1.67, "at 33° from a": 2.25, "at 16° from c": 3.45}, "birefringence_at_long_wavelengths": 0.901, "birefringence_at_589_nm": 1.777, "abbe_number": null, "onset_of_direct_absorption_at_1_per_μm_eV": 2.15, "onset_above_band_gap_eV": 0.04, "onset_of_direct_absorption_at_10_per_μm_eV": 2.2, "direct_absorption_at_589_nm_per_μm": 0, "efficiency_of_an_ideal_solar_cell_0.5_μm_thick_by_direct_absorption_percent": 15.1}, "structure": {"cell": {"a": 5.493, "b": 8.468, "c": 12.141, "alpha": 97.44, "beta": 89.58, "gamma": 91.64}, "sites": [["C", "2i", 0.0156, 0.3563, 0.2262], ["C", "2i", 0.0516, 0.2823, 0.1109], ["C", "2i", 0.0716, 0.7538, 0.0813], ["C", "2i", 0.0815, 0.8397, 0.2673], ["C", "2i", 0.1021, 0.6851, 0.9718], ["C", "2i", 0.1107, 0.0824, 0.7727], ["C", "2i", 0.1265, 0.1328, 0.8888], ["C", "2i", 0.1641, 0.3785, 0.4087], ["C", "2i", 0.1946, 0.7405, 0.1783], ["C", "2i", 0.3607, 0.3121, 0.4731], ["H", "2i", -0.0176, 0.3522, 0.4396], ["H", "2i", 0.1854, 0.5072, 0.409], ["H", "2i", 0.2483, 0.6034, 0.9488], ["H", "2i", 0.3373, 0.1833, 0.4705], ["H", "2i", 0.3518, 0.3651, 0.56], ["H", "2i", 0.4602, 0.6603, 0.5603], ["O", "2i", 0.1403, 0.5484, 0.7443], ["O", "2i", 0.1784, 0.3055, 0.2943], ["N", "2i", 0.2881, 0.0888, 0.9558], ["S", "2i", 0.2935, 0.1567, 0.0869], ["Cl", "2i", 0.1667, 0.8564, 0.402], ["Cl", "2i", 0.3001, 0.9544, 0.6978], ["Cl", "2i", 0.4361, 0.6243, 0.1944]], "relaxed_in": "r²SCAN+rVV10", "starting_structure": "a measured one from the Crystallography Open Database"}, "ground_state": {"method": "r²SCAN+rVV10", "program": "dft", "energy_above_hull_meV_per_atom": 317, "magnetic_order": "none"}, "notes_on_the_results": {"notes": ["Every transition is moved up by 0.59 eV, which makes the least direct gap 2.13 eV, as in HSE06. The band gap in HSE06 is 2.10 eV, and without phonons nothing is absorbed between the two.", "The transition across r²SCAN+rVV10's least direct gap, at the zone-boundary point k = (0, 0.5, 0), is forbidden or nearly so: its Kane energy 2|p|²/m is under 0.01 eV. The first transition at that point whose mean Kane energy is 1 eV or more lies 1.10 eV higher. But absorption is strong just above that gap, so the transition across the least direct gap doesn't describe the edge.", "Some polarisation reaches 1 per μm at 2.13 eV, but from 2.75 to 3.11 eV none does, and only at 3.22 eV do they all. The first polarisation lies at 32° from c and the last at 37° from a, 48° apart. In between, the strongest absorption falls back to 0.00 per μm, at 2.83 eV.", "Up to 9 eV, the mean ε₂, smoothed by 0.1 eV, has 6 peaks, of which the lowest in energy and the most prominent are 4.3 at 2.6 eV, 8.6 at 3.3 eV, 2.5 at 4.4 eV and 2.2 at 6.1 eV.", "The mean index rises by 0.3994 from 656 to 486 nm, for an Abbe number of 4.0, which doesn't count, since the crystal absorbs at or near those wavelengths.", "Sunlight (AM1.5G) offers 12.4 mA/cm² above the band gap of 2.10 eV, of which a film 500 nm thick on a mirror, with no reflection at its front, absorbs 9.1. With only the radiative loss of a perfect absorber with that gap, a film's efficiency would be 15.1%.", "A weaker band lies below the main absorption, and the onset at 1 per μm may be either's.", "The remaining notes are on the crystal's structure and ground state.", "Its volume ends 7% smaller than in the measured structure from which it began. The calculation leaves out thermal and zero-point expansion.", "In our tests on crystals of molecules, so narrow a gap in r²SCAN+rVV10 was typically 25 to 40% narrower than HSE06's, which may itself be too narrow."]}, "run_times": {"this_property": ["HSE06 single point with band energies (46 atoms, 20 k-points, bands at 6 k-points): 27 s on 32 vCPUs (AMD EPYC).", "r²SCAN+rVV10 single point with independent-particle optics (46 atoms, 36 k-points, 18-point k-mesh for the optics, 216 bands, k·p interpolation between the k-points): 43 s on 16 vCPUs (AMD EPYC).", "r²SCAN+rVV10 single point with independent-particle optics (46 atoms, 36 k-points, 1 k-point for the optics, 63 empty bands): 28 s on 16 vCPUs (AMD EPYC).", "Together these used 33 vCPU-minutes."]}}